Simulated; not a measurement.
{"formula": "Sn6TeSe5", "space_group": "C2/m", "property": "orbital make-up of the electronic states", "method": {"name": "r²SCAN+rVV10, with Löwdin's projections of the states", "program": "our DFT code", "known_error": "In our tests on 61 crystals, our DFT code and VASP agreed within 0.05 eV on a centre and 1 point on a share nine times in ten, but another choice of orbitals often changes a share by 10 to 60% of itself, and typically moves a centre by 0.1 eV, or by 0.3 for an early metal's d and 0.7 for a metal's p."}, "notes": ["Our DFT code projects the states on free atoms' orbitals, made orthogonal by Löwdin's method, and our own script averages over energy, so counts and shares are approximate.", "A shell's centre is the mean energy of the middle 80% of its filled states, over all its element's atoms, and its marks are the means around their 10% and 90% points. Its count includes its share of the bonds, so a formally empty shell has one too.", "Energies are from the Fermi level, and states are counted down to −17 eV. A shell may have gaps between its marks, so its centre is a mean and needn't be a level. Weight in a distant band can pull a mark far out, and the centre too.", "Densities of states are of both spins, and are converged to about 5%, except beside narrow peaks and in dips. Those at the Fermi level are averaged over about 0.1 eV, so beside a steep edge they take in its tail.", "The rest of the states lies in shells that aren't named, such as most elements' outer s, or in no orbital, as between the atoms.", "These states are calculated without spin–orbit coupling, which would split Se 4p, Sn 5p and Te 5p.", "The remaining notes are on the crystal's structure and ground state.", "The ground state's two gaps alone don't show whether spin–orbit coupling has inverted the bands."], "caution": "The crystal's structure or ground state is in some doubt; see the notes after the results.", "values": {"filled_shells": {"Sn 5s": {"electrons_per_atom": 1.9, "centre_eV": -6.5, "lower_mark_eV": -9.4, "upper_mark_eV": -1.3}, "Sn 5p": {"electrons_per_atom": 1.8, "centre_eV": null, "lower_mark_eV": null, "upper_mark_eV": -1.6}, "Te 5s": {"electrons_per_atom": 1.7, "centre_eV": -11.93, "lower_mark_eV": -12.3, "upper_mark_eV": -7.7}, "Te 5p": {"electrons_per_atom": 4.3, "centre_eV": -3.46, "lower_mark_eV": -7.3, "upper_mark_eV": -1.2}, "Se 4p": {"electrons_per_atom": 4.5, "centre_eV": -3.68, "lower_mark_eV": -7.1, "upper_mark_eV": -1.5}}, "states_at_the_fermi_level_per_eV_per_atom": 0.002, "mean_states_per_eV_per_atom_in_ranges_from_the_fermi_level": {"−1.5 to 0 eV": 0.32, "−0.3 to 0 eV": 0.018, "0 to 0.3 eV": 0.046, "0 to 1.5 eV": 0.42}, "shares_at_the_fermi_level_percent": {"Sn 5p": 57, "Se 4p": 14, "Sn 5s": 10, "Te 5p": 3, "Te 5s": 2, "the rest": 14}, "states_at_the_fermi_level_per_eV_per_atom_of_its_element": {"Sn 5s": 0.0, "Sn 5p": 0.002, "Te 5s": 0.001, "Te 5p": 0.001, "Se 4p": 0.001}}, "structure": {"cell": {"a": 7.384, "b": 12.852, "c": 7.402, "beta": 109.66}, "sites": [["Sn", "4i", 0.2566, 0, 0.7407], ["Sn", "8j", 0.2433, 0.328, 0.7463], ["Te", "2a", 0, 0, 0], ["Se", "2d", 0, 0.5, 0.5], ["Se", "4g", 0, 0.3306, 0], ["Se", "4h", 0, 0.1602, 0.5]], "relaxed_in": "r²SCAN+rVV10", "starting_structure": "a calculated one from the Alexandria database"}, "ground_state": {"method": "r²SCAN+rVV10", "program": "our DFT code", "energy_above_hull_meV_per_atom": 44, "magnetic_order": "none"}, "notes_on_the_results": {"notes": ["Part of Sn 5p lies far down, among the s bands, which pull its lower mark down to −12.8 eV, and can pull its centre too, which comes out at −4.66 eV, so neither is given as a value.", "Within 1.5 eV of the Fermi level the density of states, per eV and atom and averaged over about 0.1 eV, is highest (0.70) at +1.05 eV. Within 1.5 eV of the Fermi level it is lowest (0.002) at the Fermi level.", "The remaining notes are on the crystal's structure and ground state.", "The ground state's bands, in r²SCAN+rVV10, touch or overlap only slightly, and that functional can close a real gap."]}, "run_times": {"this_property": ["Our DFT code, r²SCAN+rVV10 single point with density of states (12 atoms, 5×5×5 k-mesh, 1,210-point k-mesh for the density of states): 94 s on 16 vCPUs (Intel Xeon)."]}}